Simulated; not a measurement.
{"formula": "Zr3Br4Cl2", "space_group": "P3m1", "property": "band gap", "method": {"name": "HSE06, without phonons or spin–orbit coupling, but for the values that name the coupling", "program": "dft", "known_error": "In our tests on 150 semiconductors to which it gave 1 to 4 eV, HSE06 missed the measured gap by 0.3 eV on average, and was up to about 1 eV too narrow in ionic ones."}, "notes": ["HSE06's band edges were sought on its k-mesh, at points where the ground state's bands lie at or near their edges, and where its own levels pointed to a narrower gap. So a place that symmetry doesn't fix is usually taken from those bands, and is only rough.", "Coordinates of k are in the reciprocal axes of the conventional cell."], "structure": {"cell": {"a": 3.487, "c": 20.779}, "sites": [["Zr", "1a", 0, 0, 0], ["Zr", "1a", 0, 0, 0.3449], ["Zr", "1b", "1/3", "2/3", 0.6658], ["Br", "1a", 0, 0, 0.5768], ["Br", "1a", 0, 0, 0.7548], ["Br", "1b", "1/3", "2/3", 0.089], ["Br", "1b", "1/3", "2/3", 0.911], ["Cl", "1b", "1/3", "2/3", 0.2643], ["Cl", "1b", "1/3", "2/3", 0.4255]], "relaxed_in": "r²SCAN+rVV10", "starting_structure": "a calculated one from the Alexandria database"}, "values": {"band_gap_eV": 1.04, "gap_type": "indirect", "valence_top_at": "H", "conduction_bottom_at": "near k = (0.13, 0.13, 0)", "least_direct_gap_eV": 1.81, "least_direct_gap_at": "A", "band_gap_with_spin_orbit_eV": 1.01}, "ground_state": {"method": "r²SCAN+rVV10", "program": "dft", "energy_above_hull_meV_per_atom": 15, "band_gap_eV": 0.72, "magnetic_order": "none"}, "notes_on_the_results": {"notes": ["The gap with spin–orbit coupling is HSE06's, less the 0.03 eV that the coupling takes from the gap in r²SCAN on this structure."]}, "run_times": {"this_property": ["HSE06 single point with band energies (9 atoms, 144 k-points, bands at 3 k-points): 28 s on 16 vCPUs (AMD EPYC).", "r²SCAN single point, 2 runs (9 atoms): 4 s (98 k-points) and 5 s (225 k-points) on 4 vCPUs (AMD EPYC).", "r²SCAN single point with band energies, 2 runs (9 atoms, 144 k-points): 9 s (bands at 34 k-points) and 14 s (bands at 79 k-points) on 4 vCPUs (AMD EPYC).", "r²SCAN+SOC single point with band energies (9 atoms, 144 k-points, with a search for the band edges over many further k-points): 13 s on 16 vCPUs (AMD EPYC).", "Together these used 13 vCPU-minutes.", "Of these, the runs added for a study of the band edges with spin–orbit coupling (methods run: r²SCAN, r²SCAN+SOC) used 5.6 vCPU-minutes.", "A calculation may also rest on runs that weren't added for it."]}}